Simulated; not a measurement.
{"formula": "Ca4IrSn8", "space_group": "Pmm2", "property": "electric field gradients and quadrupole couplings", "method": {"name": "r²SCAN", "program": "dft", "known_error": "These runs use's own PAW data, which differ from the ground state's."}, "notes": ["The gradients are for atoms at rest. Vzz is the tensor's principal value of largest size. A coupling is the size of eQVzz/h, for the isotope's tabulated quadrupole moment Q (Stone, IAEA, INDC(NDS)-0833, 2021). A site's number counts its element's sites in the structure's order.", "Spin–orbit coupling is left out, which can move the gradients at and beside Ir and Sn. In our tests it moved some heavy elements' by next to nothing, and Bi's in Bi₂Se₃ by over half."], "caution": "Some of these results are doubtful; see the notes after them.", "values": {"sites": {"Ca1": {"Vzz_1e21_V_per_m2": -0.38, "asymmetry": 0.66, "isotope": "43Ca", "quadrupole_coupling_size_MHz": 0.374, "highest_NQR_line_MHz": 0.076}, "Ca2": {"Vzz_1e21_V_per_m2": 0.09, "asymmetry": 0.31, "isotope": "43Ca", "quadrupole_coupling_size_MHz": 0.085, "highest_NQR_line_MHz": 0.018}, "Ca3": {"Vzz_1e21_V_per_m2": 0.56, "asymmetry": 0.19, "isotope": "43Ca", "quadrupole_coupling_size_MHz": 0.555, "highest_NQR_line_MHz": 0.119}, "Ca4": {"Vzz_1e21_V_per_m2": 0.67, "asymmetry": 0.24, "isotope": "43Ca", "quadrupole_coupling_size_MHz": 0.659, "highest_NQR_line_MHz": 0.14}, "Ir": {"Vzz_1e21_V_per_m2": -7.56, "asymmetry": 0.17, "Vzz_axis": "along c (towards a neighbouring Sn)", "isotope": "191Ir", "quadrupole_coupling_size_MHz": 149, "highest_NQR_line_MHz": 75.0}, "Sn1": {"Vzz_1e21_V_per_m2": -7.23, "asymmetry": 0.03}, "Sn2": {"Vzz_1e21_V_per_m2": -10.1, "asymmetry": 0.97}, "Sn3": {"Vzz_1e21_V_per_m2": -22.5, "asymmetry": 0.61}, "Sn4": {"Vzz_1e21_V_per_m2": 26.5, "asymmetry": 0.35}, "Sn5": {"Vzz_1e21_V_per_m2": -16.5, "asymmetry": 0.08}, "Sn6": {"Vzz_1e21_V_per_m2": 29.6, "asymmetry": 0.56}, "Sn7": {"Vzz_1e21_V_per_m2": -13.7, "asymmetry": 0.81}, "Sn8": {"Vzz_1e21_V_per_m2": 4.77, "asymmetry": 0.71}}}, "structure": {"cell": {"a": 4.533, "b": 4.69, "c": 16.354}, "sites": [["Ca", "1a", 0, 0, 0], ["Ca", "1b", 0, 0.5, 0.481], ["Ca", "1c", 0.5, 0, 0.1758], ["Ca", "1d", 0.5, 0.5, 0.6952], ["Ir", "1a", 0, 0, 0.7887], ["Sn", "1a", 0, 0, 0.3334], ["Sn", "1a", 0, 0, 0.631], ["Sn", "1b", 0, 0.5, 0.1533], ["Sn", "1b", 0, 0.5, 0.8623], ["Sn", "1c", 0.5, 0, 0.518], ["Sn", "1c", 0.5, 0, 0.8626], ["Sn", "1d", 0.5, 0.5, 0.0159], ["Sn", "1d", 0.5, 0.5, 0.3166]], "relaxed_in": "r²SCAN", "starting_structure": "a calculated one from the Alexandria database"}, "ground_state": {"method": "r²SCAN", "program": "dft", "energy_above_hull_meV_per_atom": 115, "magnetic_order": "none"}, "notes_on_the_results": {"notes": ["By Löwdin's projections in the DFT code, Ir's d orbitals hold 8.26 electrons, and dxy + dx²−y² − (dxz + dyz)/2 − dz² is −0.07, with z along the axis of Vzz. These counts move charge from anions to cations, so they compare only between sites with like neighbours, and to about 0.03 electron. A positive imbalance makes Vzz more positive, but uneven p orbitals, which aren't counted, often outweigh it.", "The gradient at Ir is less sure than the known error says.", "At Ca1, Ca2, Ca3, Ca4, Sn1, Sn2, Sn3, Sn4, Sn5, Sn6, Sn7 and Sn8, a coarser mesh of k-points may change the gradient by up to a quarter, or by 0.04 × 10²¹ V/m² where it is small.", "Where the asymmetry is near 1, Vzz's sign and axis say little."]}, "run_times": {"this_property": ["r²SCAN single point with electric field gradients (13 atoms, 540 k-points): 94 s on 4 vCPUs (Intel Xeon).", "r²SCAN single point with electric field gradients on a coarser k-mesh as a check (13 atoms, 256 k-points): 2.5 min on 4 vCPUs (Intel Xeon).", "r²SCAN single point (13 atoms, 256 k-points): 37 s on 16 vCPUs (Intel Xeon).", "Together these used 26 vCPU-minutes."]}}